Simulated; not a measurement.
{"formula": "La4MgAg3", "space_group": "Pmmm", "property": "Bader charges", "method": {"name": "r²SCAN, with Bader's analysis of the density", "program": "our DFT code", "known_error": "In our tests on over 100 crystals, our DFT code's and VASP's mean charges of an element differed by 0.01 e in the median, and by about 0.3 e at most, in perchlorates, where our DFT code's match a calculation with all the electrons."}, "notes": ["Sites are numbered by element in the order of the structure's list, and are given only where an element's atoms differ by 0.05 e or more.", "A Bader charge is not an oxidation state: in a salt it's usually smaller, and in an alloy it also counts how the atoms share the space.", "Our own script averages the atoms' charges, and gives any maximum of the density on a bond between two like atoms of a non-metal or metalloid to those atoms.", "Electrons between the atoms, as in an electride, count as an atom's unless the density has a maximum there."], "values": {"mean_charges_e": {"La": 1.14, "Mg": -0.24, "Ag": -1.44}, "charges_of_unlike_sites_e": {"La1": 0.95, "La2": 1.29, "La3": 1.16, "Ag1": -1.38, "Ag2": -1.47}, "mean_basin_volumes_Å3": {"La": 26.9, "Mg": 24.2, "Ag": 32.3}}, "structure": {"cell": {"a": 3.908, "b": 5.416, "c": 10.809}, "sites": [["La", "1a", 0, 0, 0], ["La", "1c", 0, 0, 0.5], ["La", "2r", 0, 0.5, 0.2616], ["Mg", "1f", 0.5, 0.5, 0], ["Ag", "1h", 0.5, 0.5, 0.5], ["Ag", "2s", 0.5, 0, 0.2379]], "relaxed_in": "r²SCAN", "starting_structure": "a calculated one from the Alexandria database"}, "ground_state": {"method": "r²SCAN", "program": "our DFT code", "energy_above_hull_meV_per_atom": 21, "magnetic_order": "none"}, "run_times": {"this_property": ["Our DFT code, r²SCAN single point with Bader charges (8 atoms, 420 k-points): 40 s on 4 vCPUs (AMD EPYC)."]}}